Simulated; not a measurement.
{"formula": "Zn4TeSe3", "space_group": "P-43m", "property": "point defect", "of": {"defect": "N on Te's site"}, "method": {"name": "r²SCAN+rVV10 supercell at one k-point, searched from several starting structures in PBEsol, corrected for its size, and set against HSE06's band edges, with the energies of the states that are stable or nearly so from a larger supercell of 96 atoms", "program": "VASP 6.6.1, with our DFT code for the band edges and the permittivity, and pydefect 0.10.1 for the correction", "known_error": "Twenty-four acceptors' levels were 0.26 eV from measured ones on average, and mostly too deep; formation energies were 0.5 eV off for Schottky and Frenkel pairs, nearly all in halides, and a like calculation of neutral oxygen vacancies was 0.8 eV off; those tests had no larger supercell, with which 21 acceptors' error fell from 0.22 to 0.16 eV."}, "notes": ["Charges from +1 to −1 were calculated, in a supercell of 48 atoms whose images lie 10.0 Å apart. There, at one mean-value k-point, away from Γ, VASP relaxed ten defect structures with PBEsol, and then, with r²SCAN+rVV10, the best at each charge that the defect held. A relaxation stops, often at its first step in the second functional, once it is predicted to gain under 4 meV more in the first or 8 meV in the second, and that gain is counted. One that runs out of steps may have up to 50 meV left. The size correction (after Kumagai and Oba) uses a static permittivity of 9.7.", "N₂ is taken as no richer than at 1000 K and 1 bar, and all else is at 0 K.", "Only the nearest neighbours are listed, so longer bonds may be left out.", "The remaining notes are on the crystal's structure and ground state.", "The gap in r²SCAN+rVV10 is typically 20 to 30% too narrow, by our tests.", "With spin–orbit coupling a gap in r²SCAN+rVV10 is usually too narrow, so it needn't be nearer the real one than the gap without."], "caution": "Some of these results are doubtful; see the notes after them.", "structure": {"cell": {"a": 5.754}, "sites": [["Zn", "4e", 0.2591, 0.2591, 0.2591], ["Te", "1a", 0, 0, 0], ["Se", "3c", 0, 0.5, 0.5]], "relaxed_in": "r²SCAN+rVV10", "starting_structure": "an ordered model of a disordered alloy, made by putting other elements into a structure from the Materials Project or the Crystallography Open Database and relaxing it with the learned potential PET-OMat"}, "values": {"host_band_gap_eV": 2.13, "stable_charges": [0, -1], "transition_levels": [{"charges": "0/-1", "above_valence_band_eV": 0.1, "below_conduction_band_eV": 2.03, "kind": "shallow acceptor"}], "formation_energy_with_fermi_level_at_valence_band_top_eV": {"0": 2.33, "-1": 2.43}, "formation_energy_with_fermi_level_in_mid_gap_eV": 1.36, "growth_for_these_energies": {"favours_the_defect": "most", "chemical_potentials_from_elements_at_0_K_eV": {"N": -1.03, "Te": -1.07}, "in_equilibrium_with": ["the phases into which the crystal would decompose, in its place", "N₂ gas at 1000 K and 1 bar", "elemental Zn", "solid ZnSe from the Materials Project"]}}, "ground_state": {"method": "r²SCAN+rVV10", "program": "our DFT code", "energy_above_hull_meV_per_atom": 20, "magnetic_order": "none"}, "notes_on_the_results": {"notes": ["Aligned by the mean electrostatic potential, HSE06's valence-band top lies 0.30 eV below r²SCAN+rVV10's, and its conduction-band bottom 0.26 eV above r²SCAN+rVV10's, whose gap is 1.57 eV with the supercell's settings. These values leave out spin–orbit coupling, which narrows the ground state's gap by 0.17 eV. Unless it is said below, a deep level stays put while those edges move, so its depth changes by that edge's shift.", "With r²SCAN+rVV10, VASP also relaxed the states that are stable or nearly so in a larger supercell, of 96 atoms whose images lie 14.1 Å apart, and corrected them likewise. That changed their energies by −0.03 eV at −1. The results include those changes, while the structures and any other state's energy are the first cell's. Counting from the valence-band top, the first cell alone gave (0/−1) shallow, about 0.098 eV from the valence-band top by a hydrogen-like model.", "The level (0/−1) is shallow: no deeper state of its hole was found by a search that began in PBEsol, and a hydrogen-like model with a calculated band mass of 0.68 free-electron masses binds it by roughly 0.098 eV.", "At a charge of −1, it has 4 Zn at 1.97 Å, where Te had 4 Zn at 2.58 Å.", "These energies put the crystal 20 meV per atom above its competing phases of other formulas, which is within the functional's error, so it is taken as level with them, which narrows the chemical potentials' range or fixes them.", "With the Fermi level at the valence-band top, the formation energy is 3.47 eV at a charge of +1. By these runs that charge is never stable, and in a larger cell the defect may not keep it."]}, "run_times": {"this_property": ["Our DFT code, r²SCAN single point, 2 runs (8 atoms): 8 s (54 k-points) and 8 s (256 k-points) on 4 vCPUs (AMD EPYC).", "Our DFT code, r²SCAN single point with band energies, 3 runs (8 atoms): from 7 s (54 k-points, bands at 3 k-points) to 10 s (54 k-points, bands at 36 k-points) on 4 vCPUs (AMD EPYC), summing to 25 s.", "Our DFT code, HSE06 single point (8 atoms, 54 k-points): 17 s on 16 vCPUs (AMD EPYC).", "Our DFT code, r²SCAN DFPT Γ-point phonons, permittivity and Born charges with their ground state (8 atoms, 5×5×5 k-mesh, 7×7×7 k-mesh for the density and further k-points of its own for the field's response): 40 s on 16 vCPUs (AMD EPYC).", "pydefect, finite-size charge corrections, 9 runs: 1 to 3 s each on 4 vCPUs (AMD EPYC), summing to 18 s.", "Its runs, timed or not, include those on the perfect crystal, and any on an element, but not those behind its hull of competing phases."]}}